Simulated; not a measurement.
{"formula": "Ca3Ag4Si2", "space_group": "C2/m", "property": "plasma frequency and Fermi velocity", "method": {"name": "r²SCAN", "program": "The DFT code and BoltzTraP2 26.3.1", "known_error": "In our tests on 28 metals, its plasma frequencies missed the measured ones by 13% in the median and were mostly too high, most of all in the magnets Fe and FeSn, at 1.7 and 2.6 times the measured."}, "notes": ["BoltzTraP2 interpolated the bands from 2023 irreducible k-points. The sums over the Fermi surface are at 300 K, without spin–orbit coupling. The plasma frequency is Drude's, unscreened. All electrons are taken to have one mean free path λ, which isn't calculated. Correlations that make electrons heavier are left out."], "values": {"plasma_frequency_eV": 3.31, "rms_fermi_velocity_1e5_m_per_s": 4.24, "resistivity_times_mean_free_path_1e-16_ohm_m2": 20.9, "lowest_plasma_frequency_eV": 2.2, "highest_plasma_frequency_eV": 3.81, "resistivity_times_mean_free_path_along_best_axis_1e-16_ohm_m2": 16.7, "resistivity_times_mean_free_path_along_worst_axis_1e-16_ohm_m2": 38.2}, "structure": {"cell": {"a": 10.951, "b": 4.493, "c": 8.67, "beta": 107.79}, "sites": [["Ca", "2a", 0, 0, 0], ["Ca", "4i", 0.3296, 0, 0.3405], ["Ag", "4i", 0.0557, 0, 0.3756], ["Ag", "4i", 0.2929, 0, 0.9387], ["Si", "4i", 0.4052, 0, 0.723]], "relaxed_in": "r²SCAN", "starting_structure": "a calculated one from the Alexandria database"}, "ground_state": {"method": "r²SCAN", "program": "dft", "energy_above_hull_meV_per_atom": 74, "magnetic_order": "none"}, "notes_on_the_results": {"notes": ["The plasma frequency is 3.81 eV at 9° from c, 3.68 along b and 2.20 at 9° from the normal to the bc plane, with a root mean square of 3.31. On their own k-mesh, these sums have 0.53 states per eV and atom at the Fermi level.", "The resistivity times λ is 16.7 × 10⁻¹⁶ Ω m² at 4° from c, 17.4 along b and 38.2 at 4° from the normal to the bc plane, with a harmonic mean of 20.9."]}, "run_times": {"this_property": ["r²SCAN single point with band energies, 8 runs (9 atoms, 240 k-points): from 16 s (bands at 128 k-points) to 36 s (bands at 1,012 k-points) on 16 vCPUs, summing to 3.5 min.", "BoltzTraP2, band interpolation and Boltzmann transport, 4 runs (9 atoms, 5 bands): from 3 s (128 irreducible k-points) to 16 s (2,023 irreducible k-points) on 4 vCPUs (AMD EPYC), summing to 27 s.", "Together these used 58 vCPU-minutes."]}}